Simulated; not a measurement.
{"formula": "InCrTe2", "space_group": "P-3m1", "property": "relaxed structure and formation energy", "method": {"name": "r²SCAN+rVV10", "program": "dft"}, "notes": ["A learned potential took the relaxation's first steps, and DFT finished it. No distortion of lower symmetry was looked for, except any that an order of spins or orbitals brings, so the crystal may be unstable against one.", "The values with spin–orbit coupling rest on a further run, with no atom moved and the spins started along c. All the others leave it out.", "The hull is built from a list of measured and predicted phases of these elements, in the same method. Most of those were relaxed by a learned potential and then loosely by DFT, which in a few left the potential's cell as it was.", "In our tests the cohesive energies of 22 transition metals missed by 0.4 eV per atom on average, and a compound carries its elements' errors in proportion.", "The states at the Fermi level are averaged over about 0.1 eV.", "The formation energy is relative to fcc In, antiferromagnetic bcc Cr and trigonal Te.", "Our list of phases has no other structure of this formula, so none was compared.", "r²SCAN+rVV10 can give a metal moments that are too large, or that the real one lacks, and can choose the wrong order.", "r²SCAN puts the magnetic metals Cr, Fe and Co too low in energy beside many of their compounds, so this crystal's energy above the hull may be too high."], "structure": {"cell": {"a": 4.086, "c": 7.61}, "sites": [["In", "1a", 0, 0, 0], ["Cr", "1b", 0, 0, 0.5], ["Te", "2d", "1/3", "2/3", 0.3061]], "relaxed_in": "r²SCAN+rVV10", "before_relaxation": {"source": "a guess, made by putting other elements into another crystal's structure, and relaxing or resizing it with learned potentials", "space_group": "P-3m1", "cell": {"a": 4.077, "c": 7.883}, "sites": [["In", "1a", 0, 0, 0], ["Cr", "1b", 0, 0, 0.5], ["Te", "2d", "1/3", "2/3", 0.3107]]}}, "values": {"formation_energy_eV_per_atom": -0.356, "energy_above_hull_meV_per_atom": 63, "cohesive_energy_eV_per_atom": 3.21, "band_gap_eV": 0.0, "states_at_fermi_level_per_eV_per_atom": 0.32, "unenhanced_sommerfeld_coefficient_mJ_per_K2_per_mol_of_atoms": 0.76, "density_g_per_cm3": 6.37, "volume_Å3_per_atom": 27.51, "magnetic_order": "antiferromagnetic", "kind_of_order_is_decided_in_this_method": true, "net_moment_μB_per_formula_unit": 0.0, "formation_energy_with_spin_orbit_eV_per_atom": -0.348, "band_gap_with_spin_orbit_eV": 0.0, "states_at_fermi_level_with_spin_orbit_per_eV_per_atom": 0.33, "dimensions_of_bonding": 3, "is_polar": false, "nearest_neighbours_Å": {"Cr–Te": 2.78, "In–Te": 3.32}, "neighbours": {"In": "6 Te at 3.32 Å [InTe₆ octahedron, angles 76 to 104°]", "Cr": "6 Te at 2.78 Å [CrTe₆ octahedron, angles 86 to 94°]", "Te": "3 Cr at 2.78 Å and 3 In at 3.32 Å"}, "shortest_distances_of_other_pairs_Å": {"In–Cr": 3.8}, "lowest_mixture_of_other_formulas": [{"formula": "InTe", "space_group": "R3m", "share_of_atoms": 0.5, "formation_energy_eV_per_atom": -0.439, "structure_is_by_analogy": true}, {"formula": "Cr3Te4", "space_group": "C2/m", "share_of_atoms": 0.438, "formation_energy_eV_per_atom": -0.456, "structure_is_from": "the Materials Project"}, {"formula": "Cr", "share_of_atoms": 0.062}], "energy_above_that_mixture_meV_per_atom": 63}, "notes_on_the_results": {"notes": ["Through its 6 Te, In shares faces with 2 Cr, edges with 6 In, and corners with 12 Cr. Through its 6 Te, Cr shares faces with 2 In, edges with 6 Cr, and corners with 12 In.", "The relaxed crystal is itself among the listed phases, one built by analogy with a form of TlCrTe₂."], "on_the_method": {"known_error": "On compounds with a large volume per atom in our tests, it missed measured formation enthalpies by 0.06 eV per atom and volumes by 1.7% on average. Its competing phases and elements may have used any of our builds. Put on one zero, their energies agreed within 0.13 meV per atom in nine of ten, but about one magnetic run in fifty ended in another state."}}, "run_times": {"relaxation_and_ground_state": ["The learned potential PET-OMat, first guess at the structure, which DFT may not use (4 atoms): 10 s on 4 vCPUs (AMD EPYC).", "r²SCAN+rVV10 single point, 5 runs (spin-polarised): from 8 s (4 atoms, 108 k-points) to 12 s (8 atoms, 225 k-points, light settings) on 4 vCPUs (AMD EPYC), summing to 49 s.", "r²SCAN+rVV10 single point, 6 runs (spin-polarised, light settings): from 11 s to 17 s (both of those: 16 atoms, 144 k-points) on 16 vCPUs (AMD EPYC), summing to 85 s.", "r²SCAN+rVV10 relaxation, 5 runs (spin-polarised): from 11 s (4 atoms, 405 k-points, 6 steps) to 36 s (8 atoms, 1,280 k-points, 6 steps) on 16 vCPUs (AMD EPYC), summing to 94 s.", "r²SCAN+rVV10 single point with band energies (8 atoms, 1,280 k-points, bands at 122 k-points, spin-polarised): 29 s on 16 vCPUs (AMD EPYC).", "r²SCAN+rVV10 single point with density of states (8 atoms, 98 k-points, 784-point k-mesh for the density of states, spin-polarised): 8 s on 16 vCPUs (AMD EPYC).", "r²SCAN+rVV10+SOC single point with density of states (8 atoms, 98 k-points, 784-point k-mesh for the density of states): 23 s on 16 vCPUs (AMD EPYC).", "Together these used 68 vCPU-minutes."]}}